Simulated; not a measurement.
{"formula": "CuInMo2O8", "space_group": "C2/c", "property": "Seebeck coefficient against doping and temperature", "of": {"carriers": "electrons"}, "method": {"name": "Boltzmann equation at a constant relaxation time, on r²SCAN's bands with spin–orbit coupling", "program": "The DFT code and BoltzTraP2 26.3.1", "known_error": "In our tests on 18 doped crystals with gaps under 1 eV in r²SCAN, it missed 76 measured coefficients by 24 μV/K in the median, and nine in ten by under 100."}, "notes": ["BoltzTraP2 interpolated the bands from 244 k-points that symmetry leaves distinct, and misses further points near the edges by about 1 meV.", "The undoped values hang on the gap, and the coefficient above all on the assumption that electrons and holes have the same relaxation time. At 300 K they hold only for a perfect crystal, since a real one's defects can outnumber so few carriers. At 300 K the coefficient can be tens of μV/K off, since the sums count no state over 18 kT from the Fermi level.", "Each mass is that of one parabolic band with as many electrons and the same conductivity or Seebeck coefficient. Those are of the electrons alone, and count the undoped crystal's own among them.", "The values without an axis are for grains of all orientations side by side. In so low a symmetry the axes are the conductivity's principal ones, which are found anew at each doping and temperature.", "While one sign of carrier conducts, the coefficient depends on how the relaxation time changes with energy, and not on its length. The second set of values has scattering in proportion to the density of states, which in doped crystals missed measurements by more, nearly always falling short, and sometimes had the wrong sign.", "The highest power factor is sought among the dopings of 10¹⁷ to 10²¹ per cm³ that give the coefficient the carriers' own sign, and leave the Fermi level within 0.5 eV of the gap.", "Doping only moves the Fermi level in the static crystal's bands, which is crude at 10²¹ per cm³. Phonon drag and polarons are left out, and whether the crystal can be so doped or so heated isn't calculated.", "The remaining notes are on the crystal's structure and ground state.", "r²SCAN puts Cu's and Ag's filled d levels too high, so such a compound's gap is typically 0.8 to 1.5 eV too narrow, and can close."], "caution": "Some of these results are doubtful; see the notes after them.", "structure": {"cell": {"a": 9.552, "b": 11.612, "c": 4.94, "beta": 91.05}, "sites": [["Cu", "4e", 0, 0.1559, 0.25], ["In", "4e", 0, 0.6571, 0.25], ["Mo", "8f", 0.2398, 0.0915, 0.7515], ["O", "8f", 0.1175, 0.1883, 0.5927], ["O", "8f", 0.1299, 0.3152, 0.1018], ["O", "8f", 0.1456, 0.4489, 0.5556], ["O", "8f", 0.1397, 0.0518, 0.0567]], "relaxed_in": "r²SCAN", "starting_structure": "a measured one from the Crystallography Open Database"}, "values": {"net_doping_per_cm3": [1e+18, 1e+19, 1e+20, 1e+21], "seebeck_coefficient_microvolt_per_K": {"300 K": [-646, -448, -252, -81], "600 K": [-234, -436, -321, -132], "900 K": [-150, -182, -298, -163]}, "seebeck_coefficient_with_scattering_by_density_of_states_microvolt_per_K": {"300 K": [-609, -411, -218, -49], "600 K": [-336, -430, -282, -93], "900 K": [-219, -239, -282, -125]}, "seebeck_coefficient_by_axis_microvolt_per_K": {"best conducting": {"300 K": [-638, -440, -254, -84], "600 K": [-161, -428, -325, -136], "900 K": [-105, -146, -297, -167]}, "second": {"300 K": [-648, -450, -244, -72], "600 K": [-460, -475, -307, -115], "900 K": [-324, -332, -317, -143]}, "third": {"300 K": [-666, -468, -272, -96], "600 K": [-61, -367, -345, -157], "900 K": [-32, -64, -268, -189]}}, "conductivity_over_relaxation_time_1e18_per_ohm_m_s": {"300 K": [0.015, 0.15, 1.5, 14], "600 K": [0.083, 0.16, 1.3, 12], "900 K": [0.63, 0.66, 1.3, 9.6]}, "conductivity_over_relaxation_time_by_axis_1e18_per_ohm_m_s": {"best conducting": {"300 K": [0.02, 0.2, 2.0, 18], "600 K": [0.12, 0.21, 1.7, 16], "900 K": [0.9, 0.94, 1.8, 13]}, "second": {"300 K": [0.02, 0.2, 2.0, 16], "600 K": [0.078, 0.18, 1.6, 13], "900 K": [0.54, 0.59, 1.4, 10]}, "third": {"300 K": [0.0059, 0.059, 0.6, 6.5], "600 K": [0.053, 0.081, 0.62, 6.1], "900 K": [0.46, 0.46, 0.74, 5.5]}}, "undoped_seebeck_coefficient_microvolt_per_K": {"300 K": -215, "600 K": -178, "900 K": -146}, "undoped_seebeck_coefficient_with_scattering_by_density_of_states_microvolt_per_K": {"300 K": -480, "600 K": -299, "900 K": -216}, "undoped_seebeck_coefficient_by_axis_microvolt_per_K": {"best conducting": {"300 K": 35, "600 K": -89, "900 K": -100}, "second": {"300 K": -735, "600 K": -442, "900 K": -323}, "third": {"300 K": -21, "600 K": -14, "900 K": -28}}, "undoped_conductivity_over_relaxation_time_1e18_per_ohm_m_s": {"300 K": 0.00021, "600 K": 0.079, "900 K": 0.63}, "undoped_conductivity_over_relaxation_time_by_axis_1e18_per_ohm_m_s": {"best conducting": {"300 K": 0.00032, "600 K": 0.11, "900 K": 0.9}, "second": {"300 K": 0.0002, "600 K": 0.071, "900 K": 0.54}, "third": {"300 K": 0.00012, "600 K": 0.052, "900 K": 0.46}}, "undoped_carriers_of_each_sign_per_cm3": {"300 K": 8400000000000000.0, "600 K": 3.9e+18, "900 K": 4e+19}, "fermi_level_above_the_conduction_band_bottom_eV": {"300 K": [-0.13, -0.07, -0.01, 0.1], "600 K": [-0.24, -0.19, -0.08, 0.07], "900 K": [-0.24, -0.23, -0.16, 0.04]}, "conductivity_mass_in_electron_masses": {"300 K": [1.9, 1.9, 1.9, 2.1], "600 K": [2.1, 2.1, 2.2, 2.4], "900 K": [2.6, 2.6, 2.6, 3.0]}, "seebeck_mass_in_electron_masses": {"300 K": [3.3, 3.3, 3.2, 2.8], "600 K": [2.8, 2.8, 2.8, 2.6], "900 K": [2.5, 2.5, 2.5, 2.3]}, "highest_power_factor_over_relaxation_time_1e10_W_per_m_K2_s": {"300 K": 12, "600 K": 22, "900 K": 26}, "doping_at_that_power_factor_per_cm3": {"300 K": 3e+20, "600 K": 6e+20, "900 K": 8e+20}, "seebeck_coefficient_at_that_power_factor_microvolt_per_K": {"300 K": -159, "600 K": -174, "900 K": -182}, "gap_of_these_bands_eV": 0.53}, "ground_state": {"method": "r²SCAN", "program": "dft", "energy_above_hull_meV_per_atom": 0, "magnetic_order": "none"}, "notes_on_the_results": {"notes": ["The undoped crystal's own electrons and holes change the coefficient by 10 μV/K or more up to 10¹⁹ per cm³ at 600 K and up to 10²⁰ at 900 K, and the second set's often at heavier doping and lower temperature too. Those values hang on the gap, and on giving electrons and holes the same relaxation time. r²SCAN usually makes a gap too narrow. HSE06 gives these bands a gap of 1.18 eV.", "The bands have a gap of 0.53 eV, against a gap of 0.54 eV without spin–orbit coupling.", "Within 0.3 eV of their bottom, the conduction bands have minima at a point near k = (0.04, 1, 0.14) (2 valleys) and at a point near k = (0.48, 0.4, −0.24) (4 valleys, 0.28 eV higher). Here k is in the reciprocal axes of the conventional cell. Valleys with a barrier of under 15 meV between them count as one."]}, "run_times": {"this_property": ["r²SCAN+SOC single point with band energies, 3 runs (24 atoms, 72 k-points): from 41 s (bands at 48 k-points) to 65 s (bands at 116 k-points) on 16 vCPUs (AMD EPYC), summing to 2.8 min.", "BoltzTraP2, band interpolation and Boltzmann transport (24 atoms, 18 bands, 244 irreducible k-points): 6 s on 4 vCPUs (AMD EPYC).", "BoltzTraP2, band interpolation and search for valleys (24 atoms, 18 bands, 244 irreducible k-points): 3 s on 4 vCPUs (AMD EPYC).", "Together these used 45 vCPU-minutes."]}}